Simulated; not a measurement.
{"formula": "Rb7O2Br3", "space_group": "I4/mmm", "property": "electric field gradients and quadrupole couplings", "method": {"name": "r²SCAN+rVV10", "program": "dft", "known_error": "In our tests on 74 crystals, 83 quadrupole couplings of various elements lay typically 10% from the measured ones, and within 25% four times in five, though small ones can be far off."}, "notes": ["The gradients are for atoms at rest. Vzz is the tensor's principal value of largest size. A coupling is the size of eQVzz/h, for the isotope's tabulated quadrupole moment Q (Stone, IAEA, INDC(NDS)-0833, 2021). A site's number counts its element's sites in the structure's order."], "caution": "The crystal's structure or ground state is in some doubt; see the notes after the results.", "structure": {"cell": {"a": 5.403, "c": 27.801}, "sites": [["Rb", "2a", 0, 0, 0], ["Rb", "4e", 0, 0, 0.1933], ["Rb", "8g", 0, 0.5, 0.0952], ["O", "4e", 0, 0, 0.0989], ["Br", "2b", 0, 0, 0.5], ["Br", "4e", 0, 0, 0.3189]], "relaxed_in": "r²SCAN+rVV10", "starting_structure": "a calculated one from the Open Quantum Materials Database"}, "values": {"sites": {"Rb1": {"Vzz_1e21_V_per_m2": -19.7, "asymmetry": 0.0, "isotope": "87Rb", "quadrupole_coupling_size_MHz": 63.7, "highest_NQR_line_MHz": 31.9}, "Rb2": {"Vzz_1e21_V_per_m2": -11.4, "asymmetry": 0.0, "isotope": "87Rb", "quadrupole_coupling_size_MHz": 36.7, "highest_NQR_line_MHz": 18.4}, "Rb3": {"Vzz_1e21_V_per_m2": -19.9, "asymmetry": 0.08, "isotope": "87Rb", "quadrupole_coupling_size_MHz": 64.4, "highest_NQR_line_MHz": 32.2}, "O": {"Vzz_1e21_V_per_m2": 0.68, "asymmetry": 0.0, "isotope": "17O", "quadrupole_coupling_size_MHz": 0.422, "highest_NQR_line_MHz": 0.127}, "Br1": {"Vzz_1e21_V_per_m2": -1.78, "asymmetry": 0.0, "Vzz_axis": "along c", "isotope": "79Br", "quadrupole_coupling_size_MHz": 13.3, "highest_NQR_line_MHz": 6.66}, "Br2": {"Vzz_1e21_V_per_m2": -1.78, "asymmetry": 0.0, "Vzz_axis": "along c (towards a neighbouring Rb)", "isotope": "79Br", "quadrupole_coupling_size_MHz": 13.3, "highest_NQR_line_MHz": 6.65}}}, "ground_state": {"method": "r²SCAN+rVV10", "program": "dft", "energy_above_hull_meV_per_atom": 17, "magnetic_order": "none"}, "notes_on_the_results": {"notes": ["By Löwdin's projections, Br1's p orbital along the axis of Vzz holds 1.92 electrons, and the two across it 1.91 each on average; Br2's p orbital along the axis of Vzz holds 1.92 electrons, and the two across it 1.92 each on average. These counts move charge from anions to cations, so they compare only between sites with like neighbours, and to about 0.03 electron. In our tests an imbalance of under 0.2 electron followed the gradient poorly.", "The remaining notes are on the crystal's structure and ground state.", "At its size, the gap in r²SCAN+rVV10 is typically 20 to 40% too narrow, by our tests, and can be under half the real one."]}, "run_times": {"this_property": ["r²SCAN+rVV10 single point with electric field gradients (12 atoms, 100 k-points): 18 s on 4 vCPUs (Intel Xeon).", "r²SCAN+rVV10 single point (12 atoms, 100 k-points): 35 s on 4 vCPUs (Intel Xeon).", "Together these used 3.5 vCPU-minutes."]}}